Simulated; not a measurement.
{"material": "AlN with Ca on 8.33% of the cation sites and Sn on 8.33% of the cation sites, stress-free", "series": ["AlN with 4 Ca on cation sites and 4 X on cation sites, in a cell of 48 formula units, stress-free: the element X changes", "AlN with 4 X on cation sites and 4 Sn on cation sites, in a cell of 48 formula units, stress-free: the element X changes", "AlN with n Ca on cation sites and n Sn on cation sites, in a cell of 48 formula units, stress-free: the number n changes"], "method": "Plane-wave PAW DFT in our DFT code, with static nuclei, in a neutral periodic cell of 48 formula units, Al40Ca4Sn4N48. Structures were searched with the learned potential PET-MAD, which also proposed the steps, and relaxed on r²SCAN+rVV10's forces at the k-point (¼, ¼, ¼). Values in r²SCAN, PBEsol and LDA are each relaxed again in that functional, on its own lattice, and HSE06's are single points on the r²SCAN+rVV10 structures. Energies, gaps and charges are taken on four k-points that include Γ, after a search for lower electronic states, which also tries spin in the main method, and in the others if the gap is narrow. A gap is between the last filled and the first empty level there, a defect's included. The smooth cutoff is centred at 570 eV, or 510 eV in HSE06. The cell's size and c/a are free, and it keeps its hexagonal or cubic shape. The cations are in one fixed quasi-random arrangement. Coordinations are Hoppe's effective ones, with their weighted bond lengths. The layered structure is the wurtzite's own cell, relaxed with each column's mean buckling held at zero, so it needn't be a minimum. Rock salt and zinc blende have a quasi-random arrangement of their own. Two cells' levels are lined up by the mean electrostatic potential at their N atoms. There is no vibrational, surface or interface energy.", "known_errors": ["The checks against measurements give mean differences, for r²SCAN+rVV10 unless another method is named. Our marks were set beforehand. A value's is in brackets, and changes between compositions or stresses have to be within 50% of their size, with 80% going the right way.", "The lattice constant a, against AlScN and GaScN films: 0.8% off on 13 values (mark 1%); the changes are 31% off; 9 of 9 go the right way. This met our marks.", "The ratio c/a, against AlScN, AlBN, GaScN and ZnMgO films: 0.9% off on 20 values (mark 1.5%); the changes are 33% off; 12 of 12 go the right way. This met our marks.", "The HSE06 gap, against AlScN, AlBN, AlYN and ZnMgO films: 12% off on 13 values (mark 10%); the changes are 39% off; 7 of 8 go the right way. This missed our marks.", "The dopant's share past which rock salt is lower than wurtzite, against where it first appears in films: 33% off on 4 values (mark 25%). This missed our marks. It's 49% against 35 to 40% in AlScN, 37% against 58% in ZnMgO, and 19% against 30% in AlCrN.", "Other dopants weren't checked, nor the effects of vacancies or strain.", "VASP's r²SCAN+rVV10 differs by 1% on 7 energies (of 339 meV per formula unit on average).", "In undoped crystals, on 33 energies (of 350 meV per formula unit on average), the differences from the RPA are 3% for r²SCAN+rVV10, 5% for r²SCAN, 9% for PBEsol, 6% for LDA and 4% for HSE06.", "A doped cell's stress-free phases are searched twice, the second time harder. So a lower form may remain.", "Another quasi-random arrangement of the dopants changed 36 energies between phases by 5% on average, and 27 meV per formula unit at most."], "energy_over_the_wurtzite_phase_meV_per_formula_unit": {"layered hexagonal (held flat)": {"r²SCAN+rVV10": 241.7, "r²SCAN": 251.7, "PBEsol": 203.4, "LDA": 200.9, "HSE06": 241.3, "methods_agree_on_the_sign": "yes"}, "rock salt": {"r²SCAN+rVV10": 337.1, "r²SCAN": 380.5, "PBEsol": 250.2, "LDA": 237.9, "HSE06": 343.1, "methods_agree_on_the_sign": "yes"}, "zinc blende": {"r²SCAN+rVV10": 36.9, "r²SCAN": 37.0, "PBEsol": 34.2, "LDA": 34.5, "HSE06": 40.2, "methods_agree_on_the_sign": "yes"}}, "lowest_of_these": {"r²SCAN+rVV10": "wurtzite", "r²SCAN": "wurtzite", "PBEsol": "wurtzite", "LDA": "wurtzite", "HSE06": "wurtzite"}, "changes": {"from": "AlN, stress-free", "the layered hexagonal (held flat) phase's energy over the wurtzite phase's, in meV per formula unit": {"r²SCAN+rVV10": 24.3, "r²SCAN": 24.3, "PBEsol": 18.7, "LDA": 19.7, "HSE06": 25.4, "methods_agree_on_the_sign": "yes"}, "the rock salt phase's energy over the wurtzite phase's, in meV per formula unit": {"r²SCAN+rVV10": 36.2, "r²SCAN": 38.3, "PBEsol": 41.5, "LDA": 43.9, "HSE06": 52.7, "methods_agree_on_the_sign": "yes"}, "the zinc blende phase's energy over the wurtzite phase's, in meV per formula unit": {"r²SCAN+rVV10": -11.0, "r²SCAN": -11.3, "PBEsol": -10.3, "LDA": -10.6, "HSE06": -12.1, "methods_agree_on_the_sign": "yes"}, "the wurtzite phase's gap, in eV": {"r²SCAN+rVV10": -2.43, "r²SCAN": -2.44, "PBEsol": -2.16, "LDA": -2.33, "HSE06": -2.31, "methods_agree_on_the_sign": "yes"}, "the wurtzite phase's last filled and first empty levels, in eV": {"HSE06": [0.84, -1.47]}}, "phases": {"wurtzite": {"search": "PET-MAD relaxed 51 starts, of which 51 kept this phase, and r²SCAN+rVV10 refined 2.", "r²SCAN+rVV10": {"a_A": 3.19, "c_A": 5.09, "c_over_a": 1.596, "mean_u": 0.383, "least_and_most_buckling_of_a_column_A": [0.3, 0.7], "volume_per_cation_site_A3": 22.43, "by_element": {"Al": {"coordination": 3.9, "bond_A": 1.9, "bader_charge_e": 2.49}, "Ca": {"coordination": 4.0, "bond_A": 2.24, "bader_charge_e": 1.43}, "Sn": {"coordination": 4.1, "bond_A": 2.059, "bader_charge_e": 2.04}, "N": {"coordination": 3.7, "bond_A": 1.917, "bader_charge_e": -2.37}}}, "r²SCAN": {"a_A": 3.195, "c_A": 5.098}, "PBEsol": {"a_A": 3.197, "c_A": 5.097}, "LDA": {"a_A": 3.172, "c_A": 5.055}, "gap_eV": {"r²SCAN+rVV10": 2.46, "r²SCAN": 2.46, "PBEsol": 1.95, "LDA": 2.09, "HSE06": 3.32}}, "layered hexagonal (held flat)": {"r²SCAN+rVV10": {"a_A": 3.377, "c_A": 4.294, "c_over_a": 1.272, "mean_u": 0.5, "least_and_most_buckling_of_a_column_A": [0.0, 0.0], "volume_per_cation_site_A3": 21.2, "by_element": {"Al": {"coordination": 4.4, "bond_A": 1.958, "bader_charge_e": 2.51}, "Ca": {"coordination": 4.9, "bond_A": 2.223, "bader_charge_e": 1.39}, "Sn": {"coordination": 4.8, "bond_A": 2.086, "bader_charge_e": 2.16}, "N": {"coordination": 4.3, "bond_A": 1.978, "bader_charge_e": -2.39}}}, "r²SCAN": {"a_A": 3.381, "c_A": 4.303}, "PBEsol": {"a_A": 3.388, "c_A": 4.293}, "LDA": {"a_A": 3.362, "c_A": 4.252}, "gap_eV": {"r²SCAN+rVV10": 2.41, "r²SCAN": 2.42, "PBEsol": 1.91, "LDA": 2.08, "HSE06": 3.19}, "last_filled_and_first_empty_levels'_shifts_from_the_wurtzite_phase_eV": {"HSE06": [0.58, 0.45]}}, "rock salt": {"search": "PET-MAD relaxed 51 starts, of which 51 kept this phase, and r²SCAN+rVV10 refined 2.", "r²SCAN+rVV10": {"a_A": 4.17, "volume_per_cation_site_A3": 18.13, "by_element": {"Al": {"coordination": 5.7, "bond_A": 2.048, "bader_charge_e": 2.53}, "Sn": {"coordination": 5.8, "bond_A": 2.134, "bader_charge_e": 2.23}, "Ca": {"coordination": 5.9, "bond_A": 2.248, "bader_charge_e": 1.39}, "N": {"coordination": 5.7, "bond_A": 2.065, "bader_charge_e": -2.41}}}, "r²SCAN": {"a_A": 4.176}, "PBEsol": {"a_A": 4.177}, "LDA": {"a_A": 4.142}, "gap_eV": {"r²SCAN+rVV10": 3.81, "r²SCAN": 3.8, "PBEsol": 3.07, "LDA": 3.16, "HSE06": 4.53}, "last_filled_and_first_empty_levels'_shifts_from_the_wurtzite_phase_eV": {"HSE06": [0.12, 1.34]}}, "zinc blende": {"search": "PET-MAD relaxed 51 starts, of which 51 kept this phase, and r²SCAN+rVV10 refined 2.", "r²SCAN+rVV10": {"a_A": 4.479, "volume_per_cation_site_A3": 22.46, "by_element": {"Al": {"coordination": 4.0, "bond_A": 1.901, "bader_charge_e": 2.49}, "Sn": {"coordination": 4.0, "bond_A": 2.055, "bader_charge_e": 1.98}, "Ca": {"coordination": 4.0, "bond_A": 2.244, "bader_charge_e": 1.42}, "N": {"coordination": 3.7, "bond_A": 1.917, "bader_charge_e": -2.35}}}, "r²SCAN": {"a_A": 4.485}, "PBEsol": {"a_A": 4.488}, "LDA": {"a_A": 4.452}, "gap_eV": {"r²SCAN+rVV10": 2.28, "r²SCAN": 2.28, "PBEsol": 1.79, "LDA": 1.93, "HSE06": 3.11}, "last_filled_and_first_empty_levels'_shifts_from_the_wurtzite_phase_eV": {"HSE06": [0.1, -0.12]}}}, "r²SCAN+rVV10_structure_of_the_wurtzite_phase": {"cell_A": [[9.57, 0.0, 0.0], [0.0, 11.05, 0.0], [0.0, 0.0, 10.18]], "fractional_positions": {"Al": "0.0007 0.9988 0.9974; 0.1636 0.2468 0.9964; 0.0010 0.1623 0.2476; 0.1621 0.4076 0.2501; 0.9970 0.9989 0.5000; 0.1615 0.2502 0.4995; 0.9971 0.1656 0.7478; 0.1606 0.4087 0.7517; 0.0049 0.5015 0.9932; 0.1585 0.7541 0.0027; 0.0003 0.6705 0.2548; 0.1596 0.9237 0.2491; 0.9962 0.5020 0.5093; 0.1533 0.7575 0.5022; 0.9984 0.6682 0.7489; 0.1579 0.9191 0.7538; 0.3299 0.9966 0.9939; 0.4999 0.2535 0.0043; 0.3306 0.1709 0.2442; 0.5015 0.4060 0.2453; 0.5007 0.2449 0.4939; 0.3311 0.1578 0.7521; 0.3284 0.4930 0.0107; 0.4997 0.7499 0.9983; 0.5052 0.9273 0.2552; 0.5101 0.7565 0.5075; 0.4989 0.9163 0.7515; 0.8315 0.2534 0.9881; 0.6673 0.1604 0.2547; 0.6717 0.9969 0.5027; 0.8342 0.2453 0.5047; 0.6647 0.1650 0.7417; 0.8379 0.4188 0.7516; 0.6657 0.5014 0.9956; 0.8417 0.7500 0.9914; 0.8370 0.9231 0.2555; 0.6748 0.5006 0.5107; 0.8382 0.7529 0.5085; 0.6754 0.6717 0.7494; 0.8407 0.9151 0.7478", "Ca": "0.3324 0.0072 0.4973; 0.5076 0.4003 0.7556; 0.3303 0.6744 0.7621; 0.6680 0.0045 0.9871", "Sn": "0.3278 0.6705 0.2341; 0.3308 0.4946 0.4971; 0.8399 0.4115 0.2493; 0.6734 0.6740 0.2535", "N": "0.9973 0.0031 0.1865; 0.1599 0.2487 0.1842; 0.9975 0.1661 0.4370; 0.1451 0.4139 0.4349; 0.9982 0.0053 0.6872; 0.1628 0.2447 0.6898; 0.9968 0.1662 0.9371; 0.1659 0.4131 0.9422; 0.0118 0.5076 0.1848; 0.1489 0.7602 0.1896; 0.9950 0.6618 0.4403; 0.1411 0.9089 0.4284; 0.0016 0.4992 0.6948; 0.1400 0.7637 0.6829; 0.0042 0.6632 0.9382; 0.1630 0.9160 0.9454; 0.3323 0.0015 0.1943; 0.5052 0.2434 0.1919; 0.3283 0.2013 0.4229; 0.5192 0.4152 0.4372; 0.3265 0.9934 0.7168; 0.4938 0.2148 0.6712; 0.3336 0.1687 0.9446; 0.4961 0.4215 0.9757; 0.3299 0.4842 0.2048; 0.5053 0.7652 0.1858; 0.3333 0.6796 0.4454; 0.5236 0.9070 0.4351; 0.3132 0.4868 0.6901; 0.5253 0.7591 0.6859; 0.3276 0.6618 0.9921; 0.4770 0.9012 0.9343; 0.6722 0.0002 0.2089; 0.8329 0.2383 0.1818; 0.6715 0.1661 0.4414; 0.8352 0.4140 0.4512; 0.6728 0.9981 0.6970; 0.8338 0.2529 0.6899; 0.6619 0.2001 0.9224; 0.8370 0.4218 0.9443; 0.6616 0.4980 0.1865; 0.8471 0.7576 0.1849; 0.6726 0.6641 0.4524; 0.8353 0.9143 0.4443; 0.6909 0.5120 0.6900; 0.8376 0.7509 0.6921; 0.6688 0.6678 0.9444; 0.8595 0.9042 0.9296"}}, "run_times": ["one phase's search with PET-MAD, and its r²SCAN+rVV10 relaxations in our DFT code, 6 runs (96 atoms): 83 to 180 s each on 8 vCPUs (AMD EPYC, AMD EPYC 9755, Intel Xeon).", "one route's r²SCAN+rVV10 relaxations and elastic bands in our DFT code, with starts and steps from PET-MAD (96 atoms): 572 s on 8 vCPUs (AMD EPYC 9755).", "r²SCAN+rVV10 single points in our DFT code, with a search for lower electronic states and Bader charges (96 atoms): 436 s on 8 vCPUs (AMD EPYC 9755).", "the phases, bands and saddle relaxed again in r²SCAN, in our DFT code, with steps from PET-MAD (96 atoms): 388 s on 8 vCPUs (AMD EPYC 9755).", "r²SCAN single points in our DFT code, with a search for lower electronic states (96 atoms): 105 s on 8 vCPUs (AMD EPYC 9755).", "the phases, bands and saddle relaxed again in PBEsol, in our DFT code, with steps from PET-MAD (96 atoms): 397 s on 8 vCPUs (AMD EPYC 9755).", "PBEsol single points in our DFT code, with a search for lower electronic states (96 atoms): 107 s on 8 vCPUs (AMD EPYC 9755).", "the phases, bands and saddle relaxed again in LDA, in our DFT code, with steps from PET-MAD (96 atoms): 319 s on 8 vCPUs (AMD EPYC 9755).", "LDA single points in our DFT code, with a search for lower electronic states (96 atoms): 64 s on 8 vCPUs (AMD EPYC 9755).", "HSE06 single points in our DFT code, with a search for lower electronic states (96 atoms): 32 s on one H100."]}